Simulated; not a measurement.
{"formula": "YCo2Ga2", "space_group": "I4/mmm", "property": "magnetic ground state among collinear orders", "method": {"name": "r²SCAN", "program": "dft", "known_error": "On metals of V to Ni other than oxides and halides in our tests, it told rightly whether a magnet has a net moment or is an antiferromagnet in 82 of 96, made strong magnets' net moments 14% too large on average, and gave moments to 13 of 22 that have no magnetic order. Its competing phases and elements may have used any of our builds. Put on one zero, their energies agreed within 0.13 meV per atom in nine of ten, but about one magnetic run in fifty ended in another state."}, "notes": ["The moments are spins alone, and a site's is that within a sphere whose radius is about 0.4 of its atom's shortest bond.", "r²SCAN puts the magnetic metals Cr, Fe and Co too low in energy beside many of their compounds, so one that has been made can seem unstable, most of all where that element is among its competing phases.", "Plain r²SCAN's moments in the antiferromagnetic metals that we tested were about right where the measured ones are large, but 1 to 2 μB too high where those are about 2 μB or less. Plain r²SCAN also gives moments, small or large, to many metals that have no magnetic order."], "caution": "Some of these results are doubtful; see the notes after them.", "structure": {"cell": {"a": 4.11, "c": 9.661}, "sites": [["Y", "2a", 0, 0, 0], ["Co", "4d", 0, 0.5, 0.25], ["Ga", "4e", 0, 0, 0.368]], "relaxed_in": "r²SCAN", "starting_structure": "a calculated one from the Open Quantum Materials Database"}, "values": {"magnetic_order": "antiferromagnetic", "kind_of_order_is_decided_in_this_method": true, "net_moment_μB_per_formula_unit": 0.0, "site_moments_μB": {"Co": [1.28, -1.28]}, "list_of_orders": [{"order": "the ground state's order (spins opposed in all of the Co–Co pairs at 2.91 Å and all at 4.83 Å)", "energy_meV_per_magnetic_atom": -134}, {"order": "spins opposed in half of the Co–Co pairs at 2.91 Å and none at 4.83 Å", "energy_meV_per_magnetic_atom": -122}, {"order": "spins opposed in all of the Co–Co pairs at 2.91 Å and none at 4.83 Å (1.0 μB on Co)", "energy_meV_per_magnetic_atom": -92}, {"order": "spins opposed in half of the Co–Co pairs at 2.91 Å and all at 4.83 Å", "energy_meV_per_magnetic_atom": -85}, {"order": "parallel spins", "energy_meV_per_magnetic_atom": 0}]}, "ground_state": {"method": "r²SCAN", "program": "dft", "energy_above_hull_meV_per_atom": 94}, "notes_on_the_results": {"notes": ["By their coarse meshes of k-points, the list's energies can be several meV off.", "Spins are opposed in all of the Co–Co pairs at 2.91 Å and in none at 4.11 Å. The spins form alternating (101) layers, 1.9 Å apart.", "This is the lowest state found from 16 collinear starts. The list's distances and energies, per Co, are from rougher runs with fewer k-points, on one structure close to the final one. With the two compared states relaxed and with the full k-points, this state lies 53 meV per Co below the state without moments. The list leaves out further states, from −10.5 up."]}}